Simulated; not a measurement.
{"molecule": "As(OMe)3", "what": "The cross section and rate for the ionisation of trimethoxyarsine by electrons, with its polarisability, in the gas", "formula": "C3H9AsO3", "ligands": {"OMe": "methoxo"}, "about": "Each species is calculated as one molecule in vacuum, in its lowest form found. Molecules are chosen to fill series, and some have never been made.", "series": ["The ions of M(OMe)3, in the gas", "The ions of AsX3, in the gas", "The ions of AsH₃₋ₙ(OMe)ₙ, in the gas", "The ions of As(OMe)ₙ, in the gas"], "method": {"structure": "The lowest form found of the neutral, a singlet, from starts that the learned potential OrbMol-v2 proposed. It was relaxed in ωB97X-D3(BJ), in PySCF.", "cross_section": "The binary-encounter-Bethe (BEB) model of Kim and Rudd (Phys. Rev. A 50, 3954), a formula with no fitted constant, on the binding and kinetic energies of Hartree–Fock orbitals from PySCF 2.15.1. Those are in def2-TZVP. The level with the largest share (92%) of the orbital that ωB97X-D3(BJ)'s ion lacks is moved to ωB97M-V's vertical ionisation energy, as is any that lies above that, and the others keep Hartree–Fock's energies, which are often too deep. The rates depend strongly on those levels, so they're rougher than the peak. It's the total over all the ions that a collision gives, but leaves out excitation followed by autoionisation. Orbitals of like energies are listed together. Atoms beyond Ne have that basis uncontracted, and SBKJC core potentials, after Huo and Kim (Chem. Phys. Lett. 319, 576). Ionisation from those cores is left out.", "on_G₀W₀'s_levels": "The same sum, on ωB97X-D3(BJ)'s orbitals in that basis, with their binding energies from PySCF's G₀W₀ (density-fitted, by analytic continuation), and with no level moved. Each estimates a band of the photoelectron spectrum, without spin–orbit coupling, though beyond about 20 eV a real band often breaks up into satellites. Levels that DFT puts deeper than 40 eV only keep DFT's energies, and are marked so. A level's make-up is Löwdin's, in the free atoms' orbitals.", "dipole_and_polarisability": "ωB97M-V without its VV10 term, in PySCF, with all electrons in x2c-TZVPPall and diffuse functions. The polarisability is the electronic part alone, from the dipole in small static fields."}, "checks_against_measurements": ["On 13 measured peak cross sections of main-group molecules (etchants, CO2 and halides of Si, Ga, Ge and Sn), BEB on Hartree–Fock's levels is off by a mean of 1.54 Å² (20.6%), and it misses the limits that were set beforehand (20% in values, 50% in their differences, and 85% of those with the right sign). Its mean signed error is -9.8%, and its largest is 3.71 Å². Its differences between related molecules are 38% off, and 10 of the 11 that are clearly not zero have the right sign. On those 13, BEB on G₀W₀'s levels is off by 22.7%, and misses the limits too. On 7 more (alcohols, oxides of nitrogen and C2H2), which are too few to judge, the two are off by 12.5% and 20.6%, or 16.1% and 19.5% with a rough value for SiMe4.", "The rates, and the cross sections away from the peak, aren't checked.", "On 240 measured photoelectron bands up to 20 eV, of 50 small closed-shell molecules with no metal (matched in order), G₀W₀ is off by a mean of 0.24 eV (1.6%) and at most 1.0 eV, which passes the limit of 3% that was set beforehand. On 58 measured first bands of closed shells, many with heavy atoms, G₀W₀ is off by a mean of 0.15 eV (1.3%) and at most 0.5 eV, which passes the limit of 3% that was set beforehand. Radicals' aren't checked.", "On 16 measured polarisabilities (of hydrides, halides, three metallocenes and OsO4), ωB97M-V is off by a mean of 0.31 Å³ (3.6%), which passes the limit of 6% that was set beforehand, as do its trends. It had no case like this one, so this counts as unchecked."], "vertical_ionisation_energy_eV": {"ωB97M-V": 9.63, "PBE0-D3(BJ)": 9.38, "r²SCAN-D4": 9.16, "B2GP-PLYP-D3(BJ)": 9.66, "CCSD(T)": 9.72}, "Hartree–Fock_orbitals_[binding_eV,kinetic_eV,electrons]": [[10.6, 39.0, 2, "moved to the ionisation energy"], [12.2, 53.6, 4], [12.6, 52.0, 2], [12.9, 46.6, 2], [13.3, 42.8, 2], [14.4, 40.6, 2], [16.0, 43.2, 4], [16.4, 36.4, 2], [16.7, 41.4, 2], [17.1, 35.5, 2], [17.5, 37.3, 2], [18.0, 39.0, 4], [21.2, 38.6, 2], [24.9, 41.7, 4], [25.7, 36.9, 2], [36.2, 70.6, 4], [37.5, 62.9, 2], [306.8, 436.0, 6], [559.4, 794.5, 6]], "BEB_cross_section_Å²": {"10 eV": 0.0452, "12 eV": 0.308, "15 eV": 1.4, "20 eV": 4.26, "30 eV": 9.33, "50 eV": 14.1, "70 eV": 15.5, "100 eV": 15.5, "200 eV": 12.8, "500 eV": 7.72, "1000 eV": 4.73}, "its_peak": {"eV": 84, "Å²": 15.6}, "BEB_rate_coefficient_for_Maxwellian_electrons_m³_per_s": {"kT = 2 eV": {"value": 2.3e-16, "with_the_methods'_highest_and_lowest_ionisation_energies": [2.2e-16, 2.8e-16]}, "kT = 3 eV": {"value": 2.1e-15, "with_the_methods'_highest_and_lowest_ionisation_energies": [2.1e-15, 2.3e-15]}, "kT = 5 eV": {"value": 1.5e-14, "with_the_methods'_highest_and_lowest_ionisation_energies": [1.5e-14, 1.6e-14]}, "kT = 10 eV": {"value": 9.2e-14, "with_the_methods'_highest_and_lowest_ionisation_energies": [9.1e-14, 9.4e-14]}}, "on_G₀W₀'s_levels": {"G₀W₀_levels_[binding_eV,kinetic_eV,electrons,make-up]": [[9.9, 47.1, 2, "52% O 2p, 21% As 4p"], [10.7, 57.3, 4, "74% O 2p"], [11.2, 54.2, 2, "66% O 2p"], [11.7, 50.1, 2, "55% O 2p"], [12.2, 44.6, 2, "44% O 2p, 23% H 1s"], [13.3, 43.5, 2, "33% O 2p, 24% C 2p"], [14.9, 40.7, 4, "42% C 2p, 30% O 2p"], [15.2, 33.9, 2, "50% C 2p, 26% H 1s"], [15.4, 40.2, 2, "39% C 2p, 37% O 2p"], [15.8, 34.1, 4, "42% C 2p, 30% O 2p"], [16.4, 39.6, 4, "43% O 2p, 31% C 2p"], [19.2, 40.1, 2, "23% O 2p, 21% As 4s"], [22.2, 43.6, 4, "38% C 2s, 32% H 1s"], [23.0, 36.8, 2, "33% C 2s, 28% O 2p"], [30.6, 70.7, 4, "67% O 2s"], [31.7, 61.4, 2, "60% O 2s"], [280.8, 435.6, 6, "99% C 1s", "DFT's"], [522.9, 793.8, 6, "100% O 1s", "DFT's"]], "BEB_cross_section_Å²": {"10 eV": 0.0133, "12 eV": 0.498, "15 eV": 2.01, "20 eV": 5.68, "30 eV": 11.4, "50 eV": 16.5, "70 eV": 17.8, "100 eV": 17.7, "200 eV": 14.4, "500 eV": 8.63, "1000 eV": 5.27}, "its_peak": {"eV": 80, "Å²": 17.9}, "BEB_rate_coefficient_for_Maxwellian_electrons_m³_per_s": {"kT = 2 eV": 3.2e-16, "kT = 3 eV": 2.9e-15, "kT = 5 eV": 2e-14, "kT = 10 eV": 1.1e-13}, "agreement": "Its first level, at 9.87 eV, is 2% above ωB97M-V's vertical ionisation energy. Its peak is 15% above that on Hartree–Fock's levels, and its rate at kT = 3 eV is 38% above theirs."}, "in_ωB97M-V": {"dipole_moment_D": 1.41, "mean_polarisability_Å³": 12.1}, "atoms_in_ωB97X-D3(BJ)_Å": "As 0.000 0.000 0.000; C -2.629 -0.566 -0.387; O -1.694 0.481 -0.169; H -3.637 -0.150 -0.237; H -2.490 -1.401 0.325; H -2.551 -0.961 -1.413; C 1.430 -0.998 -2.092; O 0.155 -0.504 -1.708; H 1.869 -1.662 -1.324; H 2.139 -0.172 -2.282; H 1.306 -1.577 -3.019; C 0.203 2.549 -1.044; O 0.678 1.617 -0.072; H 0.036 2.062 -2.017; H 0.972 3.328 -1.153; H -0.740 3.009 -0.710", "run_times": ["ωB97X-D3(BJ) relaxations of a neutral species, with its vibrations, and its single points in four functionals and with spin–orbit coupling, and its ions at that structure, its Hartree–Fock orbitals and its dipole in small fields, in PySCF (16 atoms): 597 s on 8 vCPUs (AMD EPYC).", "ωB97X-D3(BJ) single points of a neutral and its cation, with the neutral's Hartree–Fock orbitals and G0W0 levels, in PySCF (16 atoms): 210 s on 8 vCPUs (AMD EPYC)."]}